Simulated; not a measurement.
{"formula": "Sr(SeH)I", "space_group": "P6_3mc", "property": "orbital make-up of the electronic states", "method": {"name": "r²SCAN+rVV10, with Löwdin's projections of the states", "program": "our DFT code", "known_error": "In our tests on 61 crystals, our DFT code and VASP agreed within 0.05 eV on a centre and 1 point on a share nine times in ten, but another choice of orbitals often changes a share by 10 to 60% of itself, and typically moves a centre by 0.1 eV, or by 0.3 for an early metal's d and 0.7 for a metal's p."}, "notes": ["Our DFT code projects the states on free atoms' orbitals, made orthogonal by Löwdin's method, and our own script averages over energy, so counts and shares are approximate.", "A shell's centre is the mean energy of the middle 80% of its filled states, over all its element's atoms, and its marks are the means around their 10% and 90% points. Its count includes its share of the bonds, so a formally empty shell has one too.", "Energies are from the valence-band top, and states are counted down to −12 eV, or −17 for Se 4p and I 5p. A shell may have gaps between its marks, so its centre is a mean and needn't be a level. Weight in a distant band can pull a mark far out, and the centre too.", "The shares of the highest filled and the lowest empty state are means over any states that are degenerate with them. Those within 0.3 eV can differ, since a flatter band nearby can outweigh that state.", "The rest of the states lies in shells that aren't named, such as most elements' outer s, or in no orbital, as between the atoms. Most metals' empty p shells aren't projected on, so their neighbours' counts and shares take in part of that weight.", "The empty d shell of Sr is projected on for the shares, and not for the counts.", "The d shell of Sr is wide enough to take in part of the neighbours' states, so its weight in the filled states can be too high.", "These states are calculated without spin–orbit coupling, which would split I 5p and Se 4p.", "The remaining notes are on the crystal's structure and ground state.", "The gap in r²SCAN+rVV10 is typically 20 to 30% too narrow, by our tests.", "With spin–orbit coupling a gap in r²SCAN+rVV10 is usually too narrow, so it needn't be nearer the real one than the gap without."], "caution": "The crystal's structure or ground state is in some doubt; see the notes after the results.", "values": {"filled_shells": {"H 1s": {"electrons_per_atom": 0.8, "centre_eV": -5.95, "lower_mark_eV": -11.9, "upper_mark_eV": -3.5}, "Se 4p": {"electrons_per_atom": 5.0, "centre_eV": -1.37, "lower_mark_eV": null, "upper_mark_eV": -0.2}, "I 5p": {"electrons_per_atom": 5.7, "centre_eV": -1.21, "lower_mark_eV": -1.9, "upper_mark_eV": -0.3}}, "shares_within_0.3_eV_of_the_valence_band_top_percent": {"Se 4p": 55, "I 5p": 36, "Sr 4d": 7, "the rest": 1}, "shares_within_0.3_eV_of_the_conduction_band_bottom_percent": {"Sr 4d": 54, "H 1s": 16, "Se 4p": 8, "I 5p": 2, "the rest": 20}, "shares_of_the_highest_filled_state_percent": {"Se 4p": 47, "I 5p": 44, "Sr 4d": 8, "the rest": 1}, "shares_of_the_lowest_empty_state_percent": {"Sr 4d": 58, "H 1s": 14, "Se 4p": 7, "I 5p": 1, "the rest": 20}}, "structure": {"cell": {"a": 5.036, "c": 11.39}, "sites": [["Sr", "2b", "1/3", "2/3", 0], ["H", "2a", 0, 0, 0.2103], ["Se", "2a", 0, 0, 0.0822], ["I", "2b", "1/3", "2/3", 0.3324]], "relaxed_in": "r²SCAN+rVV10", "starting_structure": "a calculated one, made by putting other elements into a structure from the Materials Project or the Crystallography Open Database and relaxing it with the learned potential PET-OMat"}, "ground_state": {"method": "r²SCAN+rVV10", "program": "our DFT code", "energy_above_hull_meV_per_atom": 35, "magnetic_order": "none"}, "notes_on_the_results": {"notes": ["Part of Se 4p lies far down, among the s bands, which pull its lower mark down to −4.0 eV, so that isn't given as a value.", "The remaining notes are on the crystal's structure and ground state.", "The crystal's strongest bonds, judged by their lengths, formed layers before its relaxation, and now form a three-dimensional network."]}, "run_times": {"this_property": ["Our DFT code, r²SCAN+rVV10 single point with density of states, 2 runs (8 atoms, 108 k-points, 845-point k-mesh for the density of states): 11 to 24 s each on 16 vCPUs (Intel Xeon).", "Of these, the runs added for the analysis of the shells (methods run: r²SCAN+rVV10) used 2.9 vCPU-minutes.", "Of these, the runs added for the analysis of the band edges (methods run: r²SCAN+rVV10) used 6.4 vCPU-minutes.", "A calculation may also rest on runs that weren't added for it."]}}